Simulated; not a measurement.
{"formula": "Tl2CuRhBr6", "space_group": "Fm-3m", "property": "spin–orbit splittings at the band edges", "method": {"name": "r²SCAN with spin–orbit coupling", "program": "dft", "known_error": "In our tests on 11 semiconductors with no atom heavier than tellurium, r²SCAN's split-off energies were typically 5% under the measured ones (in Carrier and Wei, arXiv:cond-mat/0403409), while its gaps are usually too narrow, and its spin splittings have had only one test against measurement (Sakano et al., arXiv:1205.3005)."}, "notes": ["The bands, and so the gap, were made self-consistent with spin–orbit coupling, with no atom moved.", "The crystal has an inversion, which with time reversal keeps every level twofold, so no band's spins are split.", "The remaining notes are on the crystal's structure and ground state.", "r²SCAN binds monovalent Cu in halides too weakly against divalent Cu and the metal, by 0.3 to 0.5 eV for each Cu atom in our tests against measurement. So it makes the real CuCl, CuBr and CuI unstable, and halides with less Cu too stable.", "r²SCAN+rVV10 puts Cu's and Ag's filled d levels too high, so such a compound's gap is typically 1 to 2 eV too narrow, and can close."], "values": {"r²SCAN_gap_without_the_coupling_eV": 0.32, "r²SCAN_gap_with_the_coupling_eV": 0.27, "valence_top_at": "L", "conduction_bottom_at": "X", "valence_spin_splitting_meV": 0, "valence_spin_splitting_coefficient_α_eV_Å": 0, "conduction_spin_splitting_meV": 0, "conduction_spin_splitting_coefficient_α_eV_Å": 0}, "structure": {"cell": {"a": 10.162}, "sites": [["Tl", "8c", 0.25, 0.25, 0.25], ["Cu", "4a", 0, 0, 0], ["Rh", "4b", 0.5, 0.5, 0.5], ["Br", "24e", 0.2533, 0, 0]], "relaxed_in": "r²SCAN+rVV10", "starting_structure": "a calculated one from the Open Quantum Materials Database"}, "ground_state": {"method": "r²SCAN+rVV10", "program": "dft", "energy_above_hull_meV_per_atom": 46, "magnetic_order": "none"}, "notes_on_the_results": {"notes": ["Without the coupling, neither edge is a threefold level that lies clear of the other bands, so no split-off energy is given."]}, "run_times": {"this_property": ["r²SCAN single point, 2 runs (10 atoms): 12 s (4×4×4 k-mesh) and 16 s (6×6×6 k-mesh) on 4 vCPUs (Intel Xeon).", "r²SCAN single point with band energies, 4 runs (10 atoms, 5×5×5 k-mesh): from 8 s (bands at 6 k-points) to 23 s (bands at 32 k-points) on 4 vCPUs (Intel Xeon), summing to 59 s.", "r²SCAN+SOC single point with band energies (10 atoms, 4×4×4 k-mesh, with a search for the band edges over many further k-points): 15 s on 16 vCPUs (Intel Xeon).", "Together these used 9.8 vCPU-minutes."]}}